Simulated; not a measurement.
{"defect": "O in place of S", "place": "2.1 Å into the monolayer MoS₂ from interface 1, monolayer MoS₂ under amorphous HfO₂", "stack": "amorphous HfO₂ on monolayer MoS₂", "series": ["O on the S site of MoS₂ in a stack of amorphous HfO₂ on monolayer MoS₂, by its depth at interface 1, monolayer MoS₂ under amorphous HfO₂"], "model": "The clean cell has 198 atoms and is 12.7 × 11.0 Å in the plane. It repeats 6 Å of monolayer MoS₂ and 13 Å of amorphous HfO₂, with no vacuum. The periodic stack alternates unstrained monolayer MoS₂ with amorphous HfO₂, whose outermost O atoms are 11 Å apart, across van der Waals gaps. One S atom has a weak bond of 2.9 Å to an exposed Hf. The oxide's faces have 2.9 hydroxyl groups per nm². The oxide was melted and quenched alone, between flat walls, on the learned potential NEP89, and then annealed on the learned potential PET-MAD, while a restraint kept the film from polarising along the normal. This one was chosen from 8 that r²SCAN+rVV10 relaxed, by their energies, gaps, built-in fields and odd coordinations. r²SCAN+rVV10 aged it by keeping whichever of 252 local disturbances lowered it without ordering the glass further, and relaxed its atoms and its period. It is one model of many possible local structures.", "method": "Plane-wave PAW DFT in our DFT code, with waves that fade out about a cutoff of 510 eV and end at 561, the one k-point (¼, ¼, ¼) and 0.01 eV of Gaussian smearing. The meta-GGA r²SCAN and the screened hybrid HSE06 each relaxed all the atoms, at a fixed lattice. In this stack r²SCAN has rVV10 and HSE06 has D3(BJ), and the others have no dispersion. In the model that corrects for periodic images, the sheet has its bulk crystal's permittivities over one layer's spacing, and a further 0.6 Å of vacuum, with smoothed edges, parts it from the insulator on each side. That width was fitted to the far atoms' potentials in 58 charged states of such stacks with glasses, and in five with h-BN. The learned potential PET-MAD, which knows no charge, relaxed 42 starts near this site and proposed 8 forms. Rough neutral single points, and then the relaxed states' orbitals, suggested which charges could be stable with the Fermi level between about -0.2 and 2.4 eV on HSE06's scale below. No charge past ±4 was tried, nor past ±2 in a cell that differs from the clean one only by an O atom or an added H. r²SCAN relaxed the likeliest forms, and some that were built by rule, with the charge +2, +1, 0, −1 or −2. In each charge that it held, it also relaxed any new form among the lowest two that another learned potential found from those forms and 32 or more distortions. That search had two rounds, whose starts and forms are counted together, repeats included. The second had more and other distortions, and handed up to twice as many forms to r²SCAN. HSE06 relaxed the lowest of them and further starts, with the charge +1 or 0. Each charge's lowest state was then solved again, in every functional, with a free spin and a search for lower electronic states. A charge counts only if it stays at the defect. Its periodic images are removed by this study's own solution of Komsa and Pasquarello's model, with a Gaussian charge and a fitted dipole between layers of calculated permittivity, lined up at the far atoms. As a check, HSE06 relaxed each state again in a cell of twice the area, without that search. A layer's band edges are calculated apart, in the same functional on a k-mesh, and lined up by the potential at its inner atoms. They are the bulk material's, and lack a thin layer's confinement, though a monolayer's are those of the lone sheet. A crystal's have r²SCAN's shift from spin–orbit coupling, which nothing else has, and a glass's lie in the tails of its bands. No energy has vibrations or temperature.", "known_errors": "Against 10 measured levels of dangling bonds at Si and SiC under SiO₂, HSE06 was 0.58 eV off on average (28% of the gap). That failed our check, as it did no better between like cases than predicting no change. On Si its +1/0 levels were on average 0.31 eV too low (28%), and its 0/−1 levels 0.13 eV too high (12%). On SiC those of a C adatom over a second-layer C, which may not be the measured centre, were 2.01 eV too high (62%). Against 46 measured levels of main-group defects in bulk crystals, placed in the middle of such stacks' channels, HSE06 gave a value for 43, and was 0.13 eV off on average (7% of the gap). That missed our marks, but beat predicting no change between like cases. Against 24 measured levels of transition metals placed likewise, HSE06 was 0.18 eV off on average (13% of the gap). That passed our check. Against 9 measured levels in insulators, which are less surely assigned, HSE06 gave a value for 7, and was 0.54 eV off on average (8% of the insulator's calculated gap), mostly too low. That missed our marks, but beat predicting no change between like cases. Against 36 measured valence offsets at insulators, HSE06 was 0.73 eV off on average (36% of their size), mostly too low. That missed our marks, but beat predicting no change between like cases. HSE06's isotropic hyperfine couplings were a median of 22% from 9 measured ones. That missed our marks, but beat predicting no change between like cases. A 4×4 k-mesh moved r²SCAN's formation energies of seven defects by up to 0.03 eV (about 1%) in a stack on Si that is 12 Å wide, and a Si vacancy's by 0.18 eV (about 5%) in one of 11 Å. The search for forms had one round unless the method says two, and it can miss a lower one, above all in a glass. After one round, a harder search put some charge over 0.1 eV lower in r²SCAN in 18 of 70 random defects, by 0.55 eV on average (19% of those formation energies) and up to 1.3. After two, a third round did so in 8 of 50 others, by 0.47 eV on average (23% of those formation energies) and up to 1.0. A state with fewer than two unpaired electrons had our DFT code's light search for lower electronic states, and its standard one lowered none of 180 such states. In 139 defects, VASP's r²SCAN levels on the same structures differed by 0.02 eV on average (0.8% of the first layer's HSE06 gap).", "notes": ["None of the other charges that were tried gave HSE06 a deep level in that range. This cell can't show a shallow level."], "conventions": "Edges, levels and orbitals count from each functional's own valence edge of monolayer MoS₂, where that layer comes nearest to the defect. A formation energy has the Fermi level there, and exchanges atoms with O₂ molecules and orthorhombic S₈. A solid element has its r²SCAN structure, a dense k-mesh, and no spin unless it's Cr, Mn, Fe, Co or Ni. Atoms keep their numbers in the clean stack. The near atoms' places count from the defect's centre, with z across the layers. Each is at its periodic image nearest that, so a bond may cross the cell's edge. An IAO charge is an atom's charge in our DFT code's intrinsic atomic orbitals.", "the_site_in_the_clean_stack_in_HSE06": {"atoms": [{"atom": "S7", "bonds_angstrom": ["Mo 2.392", "Mo 2.392", "Mo 2.392"], "bond_angles_degrees": [82.8, 83.1, 83.1], "iao_charge": -0.17}]}, "band_edges_eV": {"HSE06": {"monolayer MoS₂": {"valence": 0.0, "conduction": 2.12}, "amorphous HfO₂": {"valence": -0.82, "conduction": 4.74}}, "HISS": {"monolayer MoS₂": {"valence": 0.0, "conduction": 2.14}, "amorphous HfO₂": {"valence": -1.25, "conduction": 5.1}}, "TASK": {"monolayer MoS₂": {"valence": 0.0, "conduction": 1.76}, "amorphous HfO₂": {"valence": -0.36, "conduction": 4.96}}, "r²SCAN": {"monolayer MoS₂": {"valence": 0.0, "conduction": 1.73}, "amorphous HfO₂": {"valence": -0.41, "conduction": 4.0}}}, "lowest held charges as the Fermi level rises through the gap of monolayer MoS₂": {"HSE06": ["0"], "HISS": ["0"], "TASK": ["0"], "r²SCAN": ["0"]}, "charge_states": [{"charge": "0", "formation_energy_eV": {"HSE06": -0.55, "HISS": -0.91, "r²SCAN": -1.2}, "in_HSE06": {"net_spin_moment_mu_B": 0, "atoms": [{"atom": "O199", "bonds_angstrom": {"Mo17": 2.046, "Mo6": 2.051, "Mo20": 2.051}, "bond_angles_degrees": [95.5, 95.7, 95.7], "iao_charge": -0.67}], "new_bonds_angstrom": {"Mo6–O199": 2.05, "Mo17–O199": 2.05, "Mo20–O199": 2.05}, "largest_move_of_a_host_atom_angstrom": {"within 5 Å": 0.16, "beyond": 0.07}, "included_correction_for_periodic_images_eV": 0.0, "near_atoms_angstrom": {"O199": [0.0, 0.0, 0.0], "Mo17": [1.51, -0.87, -1.06], "Mo6": [-1.52, -0.88, -1.06], "Mo20": [0.0, 1.75, -1.06], "S8": [-0.01, 0.0, -2.7], "S18": [3.1, 0.01, 0.51], "S10": [-1.54, 2.7, 0.52], "S39": [1.56, -2.69, 0.51], "S21": [1.56, 2.71, 0.49], "S27": [-1.56, -2.7, 0.51], "S2": [-3.12, -0.02, 0.51], "O160": [-1.94, 0.66, 3.11], "Mo9": [-3.16, 1.81, -1.01], "Mo38": [0.0, -3.64, -1.02], "Mo32": [3.16, 1.83, -1.04], "S40": [1.59, -2.72, -2.55], "S11": [-1.58, 2.74, -2.55]}}, "change of HSE06's formation energy in a cell of twice the area, eV": -0.01}], "to_add_to_HSE06's_formation_energies_eV": {"with S from monolayer MoS₂ that is in equilibrium with the element Mo": -1.45, "with O from amorphous HfO₂ that is in equilibrium with the element Hf": 5.25}, "charges_tried_and_not_held": {"HSE06": {"+1": "a hole lay in the stack's own filled states, wholly or in part"}, "r²SCAN": {"+2": "a hole lay in the stack's own filled states, wholly or in part", "+1": "a hole lay in the stack's own filled states, wholly or in part", "−1": "an electron lay in the stack's own empty states, wholly or in part", "−2": "an electron lay in the stack's own empty states, wholly or in part"}}, "agreement_of_the_functionals": {"formation_energies_of_one_sign": "1 of 1"}, "run_times": ["r²SCAN relaxation in our DFT code, 7 runs (198 atoms): 98 to 332 s each on 16 vCPUs (AMD EPYC).", "search of the defect's forms with the learned potential PET-MAD, 2 runs (198 atoms): 69 to 165 s each on 16 vCPUs (AMD EPYC).", "r²SCAN single point with a search for lower states in our DFT code, 2 runs (198 atoms): 454 to 567 s each on 16 vCPUs (AMD EPYC).", "r²SCAN rough single points on the proposed forms in our DFT code (198 atoms): 113 s on 16 vCPUs (AMD EPYC).", "relaxations with a learned potential, and not DFT, 2 runs (198 atoms): 4 to 9 s each on one shared H100.", "r²SCAN relaxation in our DFT code, 2 runs (198 atoms): 16 to 29 s each on one H100.", "HSE06 relaxation in our DFT code, 2 runs (198 atoms): 648 to 815 s each on 16 vCPUs (AMD EPYC).", "HSE06 single point with a search for lower states in our DFT code, 2 runs (198 atoms): 58 to 62 s each on one H200.", "HSE06 relaxation in our DFT code, 3 runs (198 to 396 atoms): 42 to 52 s each on one H200.", "HISS single point with a search for lower states in our DFT code (198 atoms): 95 s on one H200.", "HISS single point with a search for lower states in our DFT code (198 atoms): 92 s on one H100.", "TASK single point with a search for lower states in our DFT code, 2 runs (198 atoms): 451 to 750 s each on 16 vCPUs (AMD EPYC)."]}